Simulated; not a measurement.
{"formula": "InGa3N4", "space_group": "Cm", "property": "point defect", "of": {"defect": "V on Ga's site", "site": ["Ga", "2a", 0.4981, 0, 0.5038]}, "method": {"name": "HSE06 supercell at one k-point, with the atoms held where r²SCAN left them after a search in PBEsol, and corrected for its size", "program": "VASP 6.6.1, with our DFT code for the band gap and the permittivities, and pydefect 0.10.1 for the correction", "known_error": "Twelve levels of V to Ni in five semiconductors, none an oxide or halide, lay 0.2 eV too near the valence band on average and up to 0.75."}, "notes": ["Where V has a partly filled d or f shell, its levels are less sure, since its structures and spins are r²SCAN's, and a hybrid too can misplace such a shell.", "Only the nearest neighbours are listed, so longer bonds may be left out.", "The remaining notes are on the crystal's structure and ground state.", "The gap in r²SCAN is typically 20 to 30% too narrow, by our tests."], "values": {"host_band_gap_eV": 2.18, "stable_charges": [2, 1, 0], "transition_levels": [{"charges": "+2/+1", "above_valence_band_eV": 0.82, "below_conduction_band_eV": 1.36}, {"charges": "+1/0", "above_valence_band_eV": 1.65, "below_conduction_band_eV": 0.53}]}, "structure": {"cell": {"a": 12.063, "b": 3.266, "c": 5.681, "beta": 117.8}, "sites": [["In", "2a", 0, 0, 0], ["Ga", "2a", 0.2459, 0, 0.5812], ["Ga", "2a", 0.4981, 0, 0.5038], ["Ga", "2a", 0.7542, 0, 0.0913], ["N", "2a", 0.1994, 0, 0.1997], ["N", "2a", 0.4265, 0, 0.7427], ["N", "2a", 0.6864, 0, 0.6925], ["N", "2a", 0.9374, 0, 0.2919]], "relaxed_in": "r²SCAN", "starting_structure": "an ordered model of a disordered alloy, made by putting other elements into a structure from the Materials Project or the Crystallography Open Database and relaxing it with the learned potential PET-OMat"}, "ground_state": {"method": "r²SCAN", "program": "our DFT code", "energy_above_hull_meV_per_atom": 55, "magnetic_order": "none"}, "notes_on_the_results": {"notes": ["Charges from +2 to −2 were calculated, in a supercell of 72 atoms whose images lie 9.8 Å apart. There, at one mean-value k-point, away from Γ, VASP relaxed 25 defect structures with PBEsol, and then, with r²SCAN, the best at each charge that the defect held. A relaxation stops, often at its first step in the second functional, once it is predicted to gain under 4 meV more in the first or 8 meV in the second, and that gain is counted. One that runs out of steps may have up to 50 meV left. The size correction (after Kumagai and Oba) uses a static permittivity of 10.6 to 11.5 by axis. Of three sites it is on the one that is lowest at a charge of +2, by 0.21 and 0.32 eV in PBEsol. Its other charges were started only there, and on another site its levels may differ.", "VASP then ran HSE06 on three of the defect's structures and on the perfect cell, with the atoms held. Those are the states that were stable in r²SCAN or might become so, and the hybrid hasn't tested any other charge. The valence-band top is the perfect cell's highest level, moved by r²SCAN's step from its k-point to the true top, and the gap of 2.2 eV is HSE06's by our DFT code.", "As the Fermi level rises through the gap, the defect's charge goes from +2 to +1, then 0. (+2/+1) lies 0.82 eV above the valence-band top and 1.36 eV below the conduction-band bottom. (+1/0) lies 1.65 eV above the valence-band top and 0.53 eV below the conduction-band bottom. No negative state was found to be stable in the gap.", "Counting from the valence-band top, the study from r²SCAN's energies, in the same gap, has (+2/+1) at 1.25 eV; (+1/0) at 1.95 eV.", "At a charge of +2, it has 4 N at 1.80 to 1.88 Å, where Ga had 4 N at 1.92 to 2.01 Å. At a charge of +1, with one unpaired electron and 88% of the atoms' spin on one V, it has 4 N at 1.87 to 1.96 Å, where Ga had 4 N at 1.92 to 2.01 Å. At a charge of 0, with two unpaired electrons and 92% of the atoms' spin on one V, it has 4 N at 1.93 to 2.06 Å, where Ga had 4 N at 1.92 to 2.01 Å."]}, "run_times": {"this_property": ["Our DFT code, r²SCAN single point (8 atoms, 96 k-points): 4 s on 4 vCPUs (AMD EPYC).", "Our DFT code, HSE06 single point with band energies (8 atoms, 225 k-points, bands at 1 k-point): 77 s on 16 vCPUs (AMD EPYC).", "Our DFT code, r²SCAN single point with band energies (8 atoms, 225 k-points, bands at 4 k-points): 9 s on 4 vCPUs (AMD EPYC).", "Our DFT code, r²SCAN DFPT Γ-point phonons, permittivity and Born charges with their ground state (8 atoms, 240 k-points, 1,080-point k-mesh for the density and further k-points of its own for the field's response): 61 s on 16 vCPUs (AMD EPYC).", "pydefect, finite-size charge corrections, 24 runs: 2 to 3 s each on 4 vCPUs, summing to 54 s.", "Its runs, timed or not, include those on the perfect crystal, and the semilocal search for the defect's structures."]}}